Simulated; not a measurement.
{"formula": "Ti4Ru7Sb6", "space_group": "Im-3m", "property": "band gap", "method": {"name": "HSE06, without phonons or spin–orbit coupling", "program": "dft", "known_error": "In our tests HSE06 closed several narrow gaps, of up to 0.3 eV, and an optical one of 0.75 eV. A zero can also be false where the real crystal has a lower symmetry."}, "structure": {"cell": {"a": 8.374}, "sites": [["Ti", "8c", 0.25, 0.25, 0.25], ["Ru", "2a", 0, 0, 0], ["Ru", "12d", 0.25, 0, 0.5], ["Sb", "12e", 0.3099, 0, 0]], "relaxed_in": "r²SCAN", "starting_structure": "a guess, made by putting other elements into a known structure and scaling its cell"}, "values": {"band_gap_eV": 0.0, "band_gap_with_spin_orbit_eV": null}, "ground_state": {"method": "r²SCAN", "program": "dft", "energy_above_hull_meV_per_atom": 294, "band_gap_eV": 0.0, "band_gap_with_spin_orbit_eV": 0.0, "magnetic_order": "none"}, "notes_on_the_results": {"notes": ["HSE06 with spin–orbit coupling wasn't run, since so plain a metal would have no gap with it either."]}, "run_times": {"this_property": ["HSE06 single point with band energies (17 atoms, 4×4×4 k-mesh, bands at 3 k-points): 85 s on 16 vCPUs (Intel Xeon)."]}}